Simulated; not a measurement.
{"material": "amorphous Si₆₉Y₃₁ oxide", "family": "silicate glasses and oxynitrides", "design": {"base": "Si", "second": "Y", "second_percent": 31, "third": null, "third_percent": 0, "fourth": null, "fourth_percent": 0, "nitrogen": 0}, "nominal_atomic_percent": {"O": 64.85, "Si": 24.25, "Y": 10.9}, "method": "One cell of this glass, which learned potentials quenched from the melt and DFT then relaxed. One cell's values scatter about the glass's. Springs kept the hot anions from pairing. So fast a quench leaves more disorder than a real glass has, and the composition may really crystallise or unmix. VASP then calculated the cells in r²SCAN+rVV10 at one k-point, without spin. A cell counts as relaxed if no force is over 0.15 eV/Å. A learned potential proposes how the ions follow a strain or a field, and directions in which it slides are pinned. That can leave one cell's modulus a fifth too high. The moduli are Voigt's averages, an upper bound. Neighbours are counted within 1.32 times the cation's usual distance to its three nearest anions, and their means are over the cations. The mean bond length averages each kind of bond's median. The formation energy is from the elements' crystals and molecules, whose runs had their own cutoff and k-meshes, with no correction. The electrons' responses are plain r²SCAN's. The spectrum is of independent electrons on a finer mesh, with the empty bands raised by HSE06's shift. Tauc's line is fitted where α is 30,000 to 200,000 per cm, and no gap is given where it ends well below the cells' lowest transitions. The index is at 633 nm, from ε∞ in a finite field, with that spectrum's dispersion.", "check_against_measurements": {"summary": "Against measurements on dense films and bulk glasses of oxides and oxynitrides, this method's mean error, and its root-mean-square error in a change, were: density 1% low and 5% (45 cases); Young's modulus 18% low and 21% (29 cases); index 1% high and 3% (34 cases); dielectric constant κ 3% low and 37% (76 cases); Tauc gap 13% low and 23% (31 cases, and 1 with no value). Over amorphous materials of all sorts, they were 1% high and 2% for 50 bond lengths, and 1% high and 13% for 53 coordination numbers. No formation energy or thermal conductivity was compared.", "properties": {"density": {"bar": "met", "least_change_taken_as_resolved": "12%"}, "Young's modulus": {"bar": "missed, with an error in a change of 21% (23% among films), against a bar of 11% and 64% for predicting no change", "least_change_taken_as_resolved": "26%"}, "refractive index": {"bar": "missed, with an error in a change of 4.1% among films, against a bar of 3.5% and 19% for predicting no change", "least_change_taken_as_resolved": "7%"}, "dielectric constant κ": {"bar": "missed, with an error in a change of 37% (45% among films), against a bar of 15% and 90% for predicting no change", "least_change_taken_as_resolved": "57%"}, "Tauc gap": {"bar": "missed, with an error in a change of 23%, against a bar of 9% and 39% for predicting no change", "least_change_taken_as_resolved": "26%"}, "mean bond length": {"bar": "missed, with an error in a change of 2.7% among films, against a bar of 2% and 22% for predicting no change", "least_change_taken_as_resolved": "4%"}, "mean coordination number": {"bar": "missed, with an error in a change of 13% (15% among films), against a bar of 10% and 69% for predicting no change", "least_change_taken_as_resolved": "17%"}}}, "atoms_in_the_cell": {"O": 63, "Si": 24, "Y": 10}, "density_g_per_cm3": 3.076, "youngs_modulus_gpa": 81.136, "mean_coordination": 4.735, "mean_bond_length_angstrom": 1.9, "formation_energy_ev_per_atom": -3.223, "bulk_modulus_gpa": 52.407, "shear_modulus_gpa": 32.664, "failures": [], "structure_from_the_learned_potential": {"cubic_cell_side_angstrom": 11.185, "positions_angstrom": {"O": [[3.122, 3.322, 4.524], [10.423, 9.058, 1.987], [6.321, 2.559, 9.813], [2.195, 6.541, 9.563], [7.593, 0.124, 8.877], [3.125, 9.468, 2.679], [5.525, 9.635, 8.627], [6.976, 6.417, 3.96], [10.176, 0.432, 9.559], [8.108, 8.01, 6.014], [10.466, 4.004, 7.124], [8.242, 3.438, 5.787], [6.199, 9.275, 11.057], [8.044, 4.694, 8.183], [10.63, 8.612, 6.493], [9.535, 8.913, 9.221], [10.058, 6.304, 2.139], [10.069, 6.123, 5.759], [6.787, 10.334, 5.847], [0.263, 11.015, 5.619], [4.534, 5.016, 10.099], [4.04, 5.663, 1.419], [10.656, 6.955, 10.852], [4.391, 5.791, 4.227], [5.833, 4.857, 6.089], [9.805, 8.0, 4.057], [10.55, 6.359, 8.268], [5.553, 8.095, 2.256], [6.194, 4.099, 0.789], [4.909, 0.991, 6.33], [9.494, 10.862, 7.224], [8.123, 2.23, 0.75], [1.72, 3.259, 2.225], [3.641, 0.855, 8.626], [6.556, 4.014, 3.734], [8.682, 2.826, 3.231], [0.452, 4.61, 0.545], [1.24, 2.14, 10.934], [9.04, 5.017, 0.208], [1.469, 1.355, 3.975], [8.895, 2.217, 7.993], [0.47, 9.801, 10.61], [6.971, 7.585, 9.011], [7.723, 9.317, 2.213], [3.636, 1.541, 2.547], [7.468, 7.121, 0.674], [1.38, 5.586, 6.6], [6.854, 1.508, 4.635], [5.164, 10.807, 3.979], [10.577, 2.37, 1.532], [9.161, 0.325, 2.454], [1.151, 7.335, 2.971], [4.255, 5.985, 7.873], [3.556, 0.406, 11.184], [5.723, 1.38, 0.823], [2.812, 10.542, 5.148], [4.464, 7.602, 10.054], [3.843, 3.072, 0.442], [4.413, 8.467, 4.686], [9.019, 10.258, 0.206], [4.017, 3.185, 7.426], [0.881, 10.081, 8.059], [2.194, 1.419, 6.56]], "Si": [[6.658, 2.602, 0.202], [5.899, 5.334, 4.563], [5.762, 8.437, 9.676], [4.06, 1.552, 1.009], [10.111, 10.076, 10.221], [2.517, 2.447, 3.364], [1.694, 0.496, 5.305], [9.626, 7.655, 5.61], [9.149, 1.881, 1.981], [11.028, 5.521, 6.947], [3.733, 6.311, 9.356], [0.745, 3.058, 0.953], [6.685, 8.432, 1.208], [8.903, 3.656, 7.266], [9.02, 0.715, 8.44], [10.471, 5.694, 0.634], [7.57, 2.917, 4.427], [10.977, 10.152, 6.885], [5.902, 0.35, 5.241], [10.814, 7.682, 2.812], [4.54, 4.528, 0.488], [3.785, 9.847, 4.054], [9.157, 10.027, 1.787], [3.679, 1.626, 7.198]], "Y": [[7.761, 5.429, 2.031], [5.764, 4.326, 8.199], [0.639, 7.914, 9.195], [6.546, 8.61, 4.288], [3.316, 4.873, 6.007], [3.41, 7.284, 2.789], [1.706, 0.404, 9.839], [8.776, 6.475, 9.634], [7.632, 9.392, 7.668], [5.468, 0.34, 9.768]]}}, "structure_relaxed_by_dft": {"cubic_cell_side_angstrom": 11.154, "positions_angstrom": {"O": [[3.137, 3.305, 4.531], [10.402, 9.054, 1.996], [6.316, 2.544, 9.765], [2.162, 6.484, 9.57], [7.558, 0.115, 8.856], [3.122, 9.461, 2.634], [5.494, 9.591, 8.592], [6.971, 6.384, 3.948], [10.133, 0.438, 9.538], [8.056, 7.946, 6.017], [10.464, 3.984, 7.127], [8.245, 3.46, 5.748], [6.177, 9.248, 11.025], [8.031, 4.695, 8.157], [10.578, 8.576, 6.468], [9.483, 8.888, 9.198], [10.038, 6.29, 2.135], [10.037, 6.083, 5.732], [6.77, 10.297, 5.836], [0.244, 10.978, 5.586], [4.53, 5.0, 10.075], [4.046, 5.634, 1.428], [10.626, 6.953, 10.825], [4.375, 5.793, 4.225], [5.826, 4.836, 6.075], [9.739, 7.978, 4.043], [10.504, 6.355, 8.242], [5.537, 8.064, 2.256], [6.199, 4.08, 0.776], [4.895, 1.002, 6.308], [9.458, 10.829, 7.207], [8.134, 2.212, 0.717], [1.756, 3.266, 2.204], [3.623, 0.839, 8.598], [6.503, 3.987, 3.716], [8.649, 2.865, 3.187], [0.479, 4.614, 0.534], [1.256, 2.146, 10.88], [9.029, 4.992, 0.209], [1.446, 1.376, 3.952], [8.847, 2.21, 7.948], [0.457, 9.765, 10.586], [6.919, 7.525, 8.995], [7.698, 9.298, 2.223], [3.646, 1.526, 2.559], [7.459, 7.101, 0.673], [1.387, 5.62, 6.598], [6.868, 1.5, 4.633], [5.154, 10.786, 3.959], [10.579, 2.377, 1.534], [9.146, 0.346, 2.467], [1.144, 7.323, 2.996], [4.233, 5.982, 7.854], [3.559, 0.382, 0.008], [5.737, 1.364, 0.824], [2.793, 10.53, 5.11], [4.414, 7.586, 10.044], [3.857, 3.041, 0.443], [4.378, 8.456, 4.666], [8.98, 10.241, 0.218], [3.998, 3.185, 7.422], [0.872, 10.046, 8.03], [2.172, 1.418, 6.539]], "Si": [[6.664, 2.584, 0.184], [5.878, 5.314, 4.548], [5.723, 8.4, 9.654], [4.073, 1.523, 1.021], [10.067, 10.048, 10.198], [2.525, 2.447, 3.358], [1.667, 0.506, 5.277], [9.574, 7.613, 5.593], [9.146, 1.894, 1.965], [11.002, 5.51, 6.933], [3.703, 6.283, 9.343], [0.773, 3.062, 0.938], [6.67, 8.411, 1.21], [8.89, 3.656, 7.238], [8.979, 0.716, 8.415], [10.457, 5.683, 0.631], [7.554, 2.919, 4.404], [10.933, 10.116, 6.857], [5.894, 0.353, 5.226], [10.775, 7.67, 2.814], [4.545, 4.5, 0.492], [3.767, 9.839, 4.019], [9.13, 10.016, 1.8], [3.659, 1.627, 7.178]], "Y": [[7.752, 5.402, 2.024], [5.759, 4.322, 8.181], [0.64, 7.889, 9.164], [6.518, 8.569, 4.291], [3.306, 4.871, 6.004], [3.391, 7.27, 2.766], [1.707, 0.387, 9.831], [8.738, 6.455, 9.614], [7.601, 9.344, 7.654], [5.449, 0.326, 9.731]]}}, "run_times": ["melt and quench on the learned potential PET-MAD-S 1.6 (with VASP's single points, to correct its pressure), 6 runs (97 to 102 atoms): 4,780 to 7,473 s each on 4 vCPUs (AMD EPYC, Intel Xeon).", "r²SCAN+rVV10 relaxation in VASP, 6 runs (97 to 102 atoms): 351 to 2,126 s each on 16 vCPUs (AMD EPYC, Intel Xeon).", "r²SCAN response to a field in VASP, 4 runs (97 to 102 atoms): 1,488 to 2,009 s each on 16 vCPUs (AMD EPYC).", "r²SCAN+rVV10 force constants in VASP, 4 runs (97 to 102 atoms): 476 to 731 s each on 16 vCPUs (AMD EPYC).", "r²SCAN+rVV10 elastic constants in VASP, 6 runs (97 to 102 atoms): 883 to 1,351 s each on 16 vCPUs (AMD EPYC).", "HSE06 levels in VASP, 4 runs (97 to 102 atoms): 215 to 435 s each on 16 vCPUs (AMD EPYC).", "r²SCAN optical spectrum in VASP, 4 runs (97 to 102 atoms): 464 to 1,280 s each on 16 vCPUs (AMD EPYC).", "r²SCAN response to a field in VASP (again, by damped steps, as the Born charges had missed their sum rule), 2 runs (102 atoms): 2,403 to 3,397 s each on 16 vCPUs (AMD EPYC)."]}